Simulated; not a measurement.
{"formula": "AgAlS2", "space_group": "I-42d", "property": "surface energy and band edges", "of": {"face": "(1 1 0)", "termination": "S, with AgAl at 0.18 Å beneath it as cut"}, "method": {"name": "r²SCAN on a slab, with HSE06 for the band edges that are marked so", "program": "dft", "known_error": "In our tests on ten faces, ionisation energies were on average 0.4 eV off in HSE06 and 0.8 in r²SCAN, and up to 1.1 and 1.7 too low (MgO), and seven faces' affinities 0.3 and 0.4 eV off on average, and up to 0.9 and 1.2; the surface energy is untested."}, "notes": ["The cut breaks 4.8 Ag–S (2.57 Å) and 4.8 Al–S (2.26 Å) bonds per nm², for the two new faces together.", "The slab is bare and stoichiometric. A learned potential (PET-OMat) chose its cut and starting positions, from which r²SCAN relaxed it, with its middle held. A reconstruction may have been missed.", "The remaining notes are on the crystal's structure and ground state.", "r²SCAN puts Cu's and Ag's filled d levels too high, so such a compound's gap is typically 0.6 to 1.1 eV too narrow, and can close."], "values": {"surface_energy_J_per_m2": 0.57, "ionisation_energy_eV": 6.38, "electron_affinity_eV": 3.87, "ionisation_energy_hse06_eV": 6.89, "electron_affinity_hse06_eV": 3.73, "gap_at_face_eV": 2.51, "tensile_surface_stress_averaged_over_directions_N_per_m": 0.5, "outer_atoms_move_out_from_slab_middle_A": {"S": 0.34}}, "structure": {"cell": {"a": 5.731, "c": 10.342}, "sites": [["Ag", "4a", 0, 0, 0], ["Al", "4b", 0, 0, 0.5], ["S", "8d", 0.2952, 0.25, 0.125]], "relaxed_in": "r²SCAN", "starting_structure": "a measured one from the Crystallography Open Database", "slab": {"atoms": 40, "thickness_A": 20.3, "surface_cell": {"a": 6.57, "b": 6.57, "gamma": 103.8}}}, "ground_state": {"method": "r²SCAN", "program": "dft", "energy_above_hull_meV_per_atom": 0, "magnetic_order": "none"}, "run_times": {"this_property": ["The learned potential PET-OMat, first guess at the structure, which DFT may not use (8 atoms): 11 s on 4 vCPUs (Intel Xeon).", "The learned potential PET-OMat, screening and relaxations of candidate slabs, 3 runs (at most 128 atoms): from 78 s (1 face) to 6.2 min (13 faces) on 16 vCPUs (AMD EPYC), summing to 9.0 min.", "r²SCAN single point, 6 runs (cell with vacuum): from 16 s (24 atoms, 16 k-points) to 2.0 min (72 atoms, 8 k-points) on 16 vCPUs, summing to 5.3 min.", "r²SCAN single point, 7 runs: from 8 s (8 atoms, 80 k-points) to 1.9 min (48 atoms, 3 k-points, cell with vacuum) on 4 vCPUs, summing to 4.1 min.", "r²SCAN relaxation in a fixed cell, 6 runs (cell with vacuum): from 43 s (24 atoms, 9 k-points, 4 steps) to 5.6 min (72 atoms, 6 k-points, 5 steps) on 16 vCPUs, summing to 13 min.", "r²SCAN single point with band energies, 3 runs (cell with vacuum): from 99 s (32 atoms, 16 k-points, bands at 29 k-points) to 8.2 min (72 atoms, 8 k-points, bands at 18 k-points) on 16 vCPUs, summing to 12 min.", "r²SCAN single point with band energies (8 atoms, 75 k-points, bands at 1 k-point): 7 s on 4 vCPUs (Intel Xeon).", "HSE06 single point with band energies (8 atoms, 75 k-points, bands at 2 k-points): 25 s on 16 vCPUs (AMD EPYC).", "HSE06 single point, 3 runs (cell with vacuum): from 1.9 min (24 atoms, 4 k-points) to 8.3 min (48 atoms, 3 k-points) on 16 vCPUs (AMD EPYC), summing to 13 min.", "Together these used 14 vCPU-hours.", "These runs were for 3 cuts of its faces together."]}}